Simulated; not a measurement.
{"formula": "AgAlO2", "space_group": "R-3m", "property": "point defect", "of": {"defect": "C on O's site"}, "method": {"name": "r²SCAN supercell at one k-point, searched from several starting structures in PBEsol, corrected for its size, and set against HSE06's band edges", "program": "VASP 6.6.1, with our DFT code for the band edges and the permittivity, and pydefect 0.10.1 for the correction", "known_error": "Twenty-four acceptors' levels were 0.26 eV from measured ones on average, and mostly too deep; formation energies were 0.5 eV off for Schottky and Frenkel pairs, nearly all in halides, and a like calculation of neutral oxygen vacancies was 0.8 eV off."}, "notes": ["Charges from +4 to −2 were calculated, in a supercell of 72 atoms whose images lie 9.5 Å apart. There, at one mean-value k-point, away from Γ, VASP relaxed 22 defect structures with PBEsol, and then, with r²SCAN, the best at each charge that the defect held. A relaxation stops, often at its first step in the second functional, once it is predicted to gain under 4 meV more in the first or 8 meV in the second, and that gain is counted. One that runs out of steps may have up to 50 meV left. The size correction (after Kumagai and Oba) uses a static permittivity of 8.1 to 11.0 by axis.", "The remaining notes are on the crystal's structure and ground state.", "r²SCAN puts Cu's and Ag's filled d levels too high, so such a compound's gap is typically 0.8 to 1.5 eV too narrow, and can close."], "caution": "Some of these results are doubtful; see the notes after them.", "structure": {"cell": {"a": 2.88, "c": 18.39}, "sites": [["Ag", "3a", 0, 0, 0], ["Al", "3b", 0, 0, 0.5], ["O", "6c", 0, 0, 0.1148]], "relaxed_in": "r²SCAN", "starting_structure": "a calculated one from the Materials Cloud three-dimensional crystals database, as copied in the data set Massive Atomic Diversity"}, "values": {"host_band_gap_eV": 2.8, "stable_charges": [1, 0, -1], "transition_levels": [{"charges": "+1/0", "above_valence_band_eV": 0.92, "below_conduction_band_eV": 1.88}, {"charges": "0/-1", "above_valence_band_eV": 2.32, "below_conduction_band_eV": 0.48}], "formation_energy_with_fermi_level_at_valence_band_top_eV": {"+4": 8.7, "+3": 9.18, "+2": 9.18, "+1": 8.68, "0": 9.6, "-1": 11.92, "-2": 14.92}, "formation_energy_with_fermi_level_in_mid_gap_eV": 9.6, "growth_for_these_energies": {"chemical_potentials_from_elements_at_0_K_eV": {"C": -2.44, "O": -0.91}, "in_equilibrium_with": ["elemental Ag", "solid Al₂O₃ from the Materials Project", "solid AgAl(CO₃)₂ from our own calculations"]}, "unpaired_electrons": {"+1": 3, "0": 2, "-1": 1}, "capture_of_a_carrier": {"charge_before": 1, "captures": "electron", "zero_phonon_line_eV": 1.88, "relaxation_energy_eV": 0.24, "mean_phonon_energy_meV": 70, "huang_rhys_factor": 3.4, "classical_barrier_to_nonradiative_capture_eV": 2.82, "emission_peak_if_radiative_eV": 1.64, "emission_width_at_300_K_eV": 0.33}}, "ground_state": {"method": "r²SCAN", "program": "our DFT code", "energy_above_hull_meV_per_atom": 0, "magnetic_order": "none"}, "notes_on_the_results": {"notes": ["Aligned by the mean electrostatic potential, HSE06's valence-band top lies 0.72 eV below r²SCAN's, and its conduction-band bottom 0.23 eV above r²SCAN's, whose gap is 1.86 eV with the supercell's settings. Unless it is said below, a deep level stays put while those edges move, so its depth changes by that edge's shift.", "At a charge of −1, with one unpaired electron and 59% of the atoms' spin on one C, it has 1 Ag at 1.96 Å and 3 Al at 2.00 to 2.10 Å, where O had 3 Al at 1.92 Å and 1 Ag at 2.11 Å, and lies 0.3 Å off the site. At a charge of 0, with two unpaired electrons and 63% of the atoms' spin on one C, it has 1 Ag at 1.97 Å and 3 Al at 2.17 Å, where O had 3 Al at 1.92 Å and 1 Ag at 2.11 Å, and lies 0.3 Å off the site. At a charge of +1, with three unpaired electrons and 44% of the atoms' spin on one C, it has 1 Ag at 1.96 Å and 3 Al at 2.19 Å, where O had 3 Al at 1.92 Å and 1 Ag at 2.11 Å, and lies 0.3 Å off the site.", "At a charge of +4 it or the atoms near it can rearrange, but the best such structure that was found misses being stable by 0.02 eV where it comes nearest: it has 1 O at 1.22 Å and 1 Ag at 1.99 Å, where O had 3 Al at 1.92 Å and 1 Ag at 2.11 Å, and lies 1.6 Å off the site, and one O atom has moved 2.9 Å towards the defect's site.", "By these energies the crystal can't form from O₂ at 1000 K and 1 bar (−1.10 eV for O), so the growth that needs the least of that gas is taken, whether or not it is the best.", "At a charge of +1 the defect can capture an electron from the conduction-band bottom, which frees 1.88 eV. The atoms then move, by 0.6 amu^½ Å in mass-weighted distance, and give 0.24 eV to phonons, so the emission peaks at 1.64 eV. Of that relaxation, 0.16 eV is the correction for the cell's size, mostly for the ions' polarisation beyond it. The motion and its forces are only those within the cell. By the forces that set off that motion, the phonons' mean energy is 70 meV, and so the Huang–Rhys factor is 3.4. That makes the band 0.31 eV wide at half its height in the cold, and 0.33 eV at 300 K. The two states' parabolas cross 2.8 eV up, which is the classical barrier to capture without light. Any error in HSE06's gap passes into these energies. Stiff modes rule the phonons' mean energy, so the Huang–Rhys factor is a lower bound. In our tests in GaN, this method's emission peaks were 0.15 to 0.9 eV too low.", "The size correction reaches 3.1 eV, so the energy at a charge of +4 and +3 is less sure. Each charge's spin was chosen in PBEsol, at a k-point that splits degenerate levels, so a higher one may be the true one. Only the nearest neighbours are listed, so longer bonds may be left out. HSE06 often makes so wide a gap too narrow, by a few tenths of an eV or, in the widest, by over 2 eV, so levels may lie further from one edge or both than is given, and one just inside the true gap may be missed. The edges' error also passes into the formation energies of charged states, and of those with a shallow or localised carrier."]}, "run_times": {"this_property": ["Our DFT code, r²SCAN single point (4 atoms, 256 k-points): 3 s on 4 vCPUs (AMD EPYC).", "Our DFT code, HSE06 single point with band energies (4 atoms, 256 k-points, bands at 2 k-points): 15 s on 16 vCPUs (AMD EPYC).", "Our DFT code, r²SCAN single point with band energies (4 atoms, 400 k-points, bands at 4 k-points): 5 s on 4 vCPUs (AMD EPYC).", "Our DFT code, r²SCAN DFPT Γ-point phonons, permittivity and Born charges with their ground state (4 atoms, 256 k-points, 256-point k-mesh for the density and further k-points of its own for the field's response): 12 s on 4 vCPUs (AMD EPYC).", "pydefect, finite-size charge corrections, 32 runs: 2 to 5 s each on 4 vCPUs, summing to 97 s.", "Its runs, timed or not, include those on the perfect crystal, and any on an element, but not those behind its hull of competing phases."]}}